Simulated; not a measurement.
{"formula": "KYbSiS4", "space_group": "P2_1", "property": "a calculation that gave no result", "of": "relaxed structure and ground state", "method": {"name": "r²SCAN-L", "program": "VASP 6.6.1", "in_general": "The crystal is relaxed with density functional theory in VASP, a plane-wave PAW code, using r²SCAN-L, a meta-GGA functional that takes the density's Laplacian in place of the orbitals' kinetic energy, with spin. DFT starts from a learned potential's guess (PET-MAD or PET-OMat) where that lies near the starting structure, and from the starting structure too where the guess goes far. A few collinear magnetic orders are tried wherever a moment survives, and the relaxation keeps the starting symmetry unless such an order lowers it. All this is at 0 K, for perfectly ordered crystals, without zero-point energy, spin–orbit coupling, a Hubbard U or long-range dispersion forces. VASP gives the energies, forces and stresses, and our own optimiser moves the atoms and the cell, with the stress corrected for the finite cutoff. With moments it converges badly in VASP at these settings. In our tests on 16 small magnets a tenth of its runs failed, and only four crystals had a result after four or more hours on 16 CPUs. Four elements that it doesn't take here converged in it to energies that seem too low by over 0.1 eV per atom, and a compound could do the same."}, "notes": ["Its times may leave out other runs that it had begun."], "structure": {"relaxed_in": null, "starting_structure": "a measured one from the Crystallography Open Database", "before_relaxation": {"space_group": "P2_1", "cell": {"a": 6.316, "b": 6.557, "c": 8.571, "beta": 108.09}, "sites": [["K", "2a", 0.2301, 0, 0.4358], ["Yb", "2a", 0.2693, 0.9786, 0.9505], ["Si", "2a", 0.2821, 0.5157, 0.174], ["S", "2a", 0.0746, 0.5715, 0.931], ["S", "2a", 0.0833, 0.5148, 0.3298], ["S", "2a", 0.4751, 0.2507, 0.7815], ["S", "2a", 0.4825, 0.2515, 0.2002]]}}, "notes_on_the_results": {"notes": ["The electrons did not reach self-consistency."]}, "run_times": {"this_calculation": ["VASP, r²SCAN-L single point, with its SCF unconverged, 4 runs (14 atoms, 18 k-points, spin-polarised, light settings): 78 to 92 min each on 4 vCPUs (AMD EPYC), summing to 5.7 h.", "VASP, check of an input that wasn't run, unfinished, 2 runs: 2 s each on 4 vCPUs (AMD EPYC).", "Together these used 23 vCPU-hours."]}}